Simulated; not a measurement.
{"formula": "HoFeC2", "space_group": "Amm2", "property": "pair of antisites", "of": {"defect": "Fe and Ho on each other's sites", "charge": 0}, "method": {"name": "r²SCAN supercell, relaxed in a fixed cell", "program": "our DFT code", "known_error": "It wasn't checked against measurement; in our tests larger cells changed it by up to 0.52 eV, and may change it by more where the two atoms aren't neighbours or leave their sites."}, "notes": ["Two nearby atoms of unlike elements, from among Fe and Ho, were exchanged in an antiferromagnetic supercell of 64 atoms that repeats every 9.4 Å, and all atoms were relaxed in the fixed cell.", "The remaining notes are on the crystal's structure and ground state.", "Ho is calculated as trivalent, with its 4f electrons held in the core, so their moment and levels are left out. Its PAW file is pslibrary's, regenerated with an added f projector that was set by agreement with VASP.", "r²SCAN puts the magnetic metals Cr, Fe and Co too low in energy beside many of their compounds, so one that has been made can seem unstable, most of all where that element is among its competing phases.", "r²SCAN can give a metal moments that are too large, or that the real one lacks, and can choose the wrong order."], "caution": "The crystal's structure or ground state is in some doubt; see the notes after the results.", "values": {"energy_to_exchange_two_nearby_atoms_eV": 6.0}, "structure": {"cell": {"a": 3.629, "b": 4.509, "c": 5.913}, "sites": [["Ho", "2a", 0, 0, 0], ["Fe", "2b", 0.5, 0, 0.4083], ["C", "4e", 0.5, 0.1574, 0.7144]], "relaxed_in": "r²SCAN", "starting_structure": "a calculated one from the Materials Project"}, "ground_state": {"method": "r²SCAN", "program": "our DFT code", "energy_above_hull_meV_per_atom": 25, "magnetic_order_without_4f_moments": "antiferromagnetic"}, "notes_on_the_results": {"notes": ["The cheapest pair that stays exchanged is Fe–Ho (3.94 Å), whose exchange takes 6.00 eV.", "The mean distance to the atoms that were nearest to each site goes from 1.93 to 2.34 Å with Ho on Fe's site (4 C) and from 2.64 to 2.52 Å with Fe on Ho's site (8 C, which end at 2.24 to 3.32 Å). Those atoms are each site's nearest before the swap, and needn't be so afterwards. The distances that shorten by 0.4 Å or more, to under 3.6 Å, are 1 Ho–Ho from 3.94 to 3.36 Å, 2 Fe–Ho from 3.63 to 2.98 Å, 2 Fe–Fe from 2.94 to 2.51 Å, 2 C–Fe from 2.70 to 2.25 Å, 2 C–Ho from 4.12 to 3.26 Å, 2 C–Fe from 4.11 to 3.27 Å and 4 more, which may include new bonds. In all, 1 Fe, 1 Ho and 2 C move by 0.7 to 0.9 Å.", "The exchanged atoms' moments: Fe +2.9 μB, against +1.6 on its own site. Each is counted in a sphere whose size follows the atom's shortest bond, so part of a change can come from that. It has a net moment of 0.83 μB.", "A learned potential (PET-OMat) gave DFT its first guess, and found no other low minimum by pushing the atoms around this pair, leaving aside any in which it goes back. Fe–Ho (2.94 Å) and Fe–Ho (3.02 Å) don't count, since on relaxing one of the two atoms goes back to its own site. But the exchange of Fe–Ho (2.94 Å) then leaves another defect, with an atom of Fe 2.1 Å from the nearest Fe site. That takes only about 3.4 eV, on the relaxation's k-points and with no further check, so the crystal may disorder more easily than its swap suggests.", "The remaining notes are on the crystal's structure and ground state.", "Against the structure on which the magnetic orders were first compared, the lowest one's relaxation strains the crystal by up to 1.6%."]}, "run_times": {"this_property": ["The learned potential PET-OMat, relaxations of a supercell with an antisite pair, 2 runs (64 atoms): 40 s (2 defect positions) and 49 s (1 defect position) on 16 vCPUs (AMD EPYC).", "Our DFT code, r²SCAN relaxation in a fixed cell, 5 runs (64 atoms, 3×3×3 k-mesh, spin-polarised): from 84 s (5 steps) to 8.8 min (20 steps) on 16 vCPUs (AMD EPYC), summing to 23 min.", "Our DFT code, r²SCAN single point, 5 runs (spin-polarised): from 20 s (8 atoms, 1,536 k-points) to 7.3 min (64 atoms, 192 k-points) on 16 vCPUs, summing to 13 min.", "Our DFT code, r²SCAN single point (8 atoms, 216 k-points, spin-polarised): 34 s on 4 vCPUs (Intel Xeon).", "Together these used 10 vCPU-hours.", "Its runs, timed or not, include those on the perfect crystal."]}}